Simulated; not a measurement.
{"material": "amorphous Zn₀.₉Hf₀.₁O₁.₁ on Ge", "family": "amorphous insulators on silicon, germanium and other cubic channels", "design": {"channel": "Ge", "host": "Zn", "guest": "Hf", "share": 0.1, "nitrogen": 0}, "what": "one cell of amorphous Zn₀.₉Hf₀.₁O₁.₁", "formula": "Hf6Zn58O70", "method": "Quenched from the melt with the learned potential PET-MAD, which also gave the vibrations, and relaxed with its cell in r²SCAN (our DFT code). The gap with vibrations is from one snapshot, so its difference from the gap at rest is noisy. A gap is at Γ. It passes over one filled level for every 20 anions, and up to as many empty ones that are spread over fewer than ten atoms. The optical permittivity is from r²SCAN in VASP.", "check_against_measurements": {"summary": "This method failed its check, against internal photoemission from one group on 12 channels and photoemission from seven groups on silicon. Between channels, a change in the insulator's conduction edge over the channel's valence edge was 0.68 eV off (root mean square), where 0.5 was allowed and predicting no change gives 0.70. A change of insulator was 0.69 eV off for electrons, against 0.64, and 0.87 for holes, against 0.92. Without silica, both were about twice as far off as predicting no change. Against internal photoemission, the conduction edges of insulators other than silica lay 0.5 eV too low on silicon, on average, and 0.5 eV too high on germanium. Barriers for holes were 0.7 eV too high on average, and Al₂O₃'s and HfO₂'s on silicon 0.9 to 2.3 eV too high. Nine of the alloy channels weren't compared, SiGe among them. The channel's gap, which the barrier for electrons subtracts, is unchecked, as are the density, the permittivity and the bonds.", "properties": {}}, "caveats": ["By our own rule, a cell is partly crystallised if its cations' strongest Bragg peak is over half a perfect crystal's. Glassy ones have 0.15 to 0.4 of it, and some lie between.", "The hybrid's gaps of these glasses can miss those of real films by about 2 eV either way. Silica's is 9.9 eV against a measured 8.9 (Afanas'ev and Stesmans, 2000)."], "quench_ps": 15.6, "partly_crystallised": false, "density_g_cm3": 5.956, "optical_permittivity_zz": 4.225, "gap_ev": {"r2scan": 1.585, "hse06": 2.786, "dielectric_dependent_pbe0": 3.384, "dielectric_dependent_pbe0_with_vibrations": 3.205}, "cations": {"Hf": {"anions_around": 6.0, "median_bond_angstrom": 2.083}, "Zn": {"anions_around": 4.034, "median_bond_angstrom": 1.98}}, "largest_force_left_ev_angstrom": 0.026, "structure_from_learned_potential": {"lattice_angstrom": [[11.864, 0.0, 0.0], [0.0, 11.864, 0.0], [0.0, 0.0, 11.864]], "sites_fractional": [["Zn", 0.3857, 0.1215, 0.1398], ["O", 0.2577, 0.8229, 0.3931], ["Zn", 0.3094, 0.112, 0.6466], ["Zn", 0.7589, 0.8327, 0.7275], ["Zn", 0.855, 0.7338, 0.311], ["O", 0.8897, 0.8008, 0.0013], ["O", 0.7741, 0.2345, 0.4263], ["O", 0.8229, 0.8577, 0.2035], ["O", 0.3658, 0.4566, 0.4814], ["O", 0.2361, 0.2241, 0.9412], ["Zn", 0.7555, 0.0712, 0.7301], ["O", 0.6108, 0.4167, 0.3644], ["Zn", 0.705, 0.2887, 0.1211], ["Zn", 0.9822, 0.5609, 0.4687], ["Hf", 0.3897, 0.1965, 0.8773], ["O", 0.0077, 0.2587, 0.5667], ["Zn", 0.6824, 0.8771, 0.4716], ["Zn", 0.1502, 0.9775, 0.7666], ["Zn", 0.998, 0.2204, 0.7522], ["O", 0.0404, 0.3613, 0.8249], ["Zn", 0.4974, 0.6575, 0.6914], ["Zn", 0.737, 0.0024, 0.215], ["O", 0.2172, 0.3229, 0.3491], ["O", 0.2691, 0.4547, 0.7018], ["Zn", 0.1755, 0.685, 0.8621], ["Zn", 0.3374, 0.8198, 0.6878], ["O", 0.412, 0.3645, 0.9312], ["Zn", 0.8396, 0.3091, 0.5601], ["Zn", 0.5573, 0.9073, 0.8362], ["O", 0.3582, 0.6891, 0.5909], ["Zn", 0.2331, 0.9748, 0.2575], ["O", 0.23, 0.8314, 0.8055], ["O", 0.2113, 0.0655, 0.3935], ["O", 0.7376, 0.7319, 0.4365], ["O", 0.8506, 0.5363, 0.9845], ["Zn", 0.5713, 0.3969, 0.9307], ["O", 0.7929, 0.6685, 0.7149], ["Zn", 0.7688, 0.4693, 0.3391], ["O", 0.2155, 0.1236, 0.1582], ["O", 0.1078, 0.9984, 0.6048], ["O", 0.6359, 0.3024, 0.5975], ["Zn", 0.9735, 0.8846, 0.139], ["O", 0.0218, 0.2041, 0.3267], ["O", 0.8426, 0.3808, 0.2116], ["O", 0.5094, 0.8188, 0.7097], ["O", 0.3966, 0.4879, 0.1962], ["O", 0.2217, 0.5277, 0.9302], ["O", 0.4708, 0.5943, 0.8385], ["Zn", 0.3205, 0.2015, 0.4009], ["Zn", 0.2207, 0.9321, 0.5009], ["Zn", 0.35, 0.4896, 0.837], ["O", 0.977, 0.0202, 0.0462], ["O", 0.7928, 0.0734, 0.892], ["Zn", 0.2624, 0.5641, 0.5723], ["Zn", 0.7604, 0.2923, 0.8354], ["Zn", 0.2938, 0.464, 0.328], ["O", 0.2207, 0.6048, 0.2691], ["Hf", 0.0694, 0.1274, 0.4698], ["Hf", 0.9291, 0.3994, 0.0688], ["Zn", 0.2157, 0.8166, 0.0799], ["O", 0.2341, 0.2229, 0.5537], ["Zn", 0.6307, 0.0909, 0.9575], ["O", 0.9909, 0.691, 0.382], ["Zn", 0.3442, 0.3459, 0.6044], ["O", 0.0286, 0.529, 0.1179], ["O", 0.7809, 0.1555, 0.1724], ["O", 0.1163, 0.7026, 0.0163], ["Hf", 0.1959, 0.5627, 0.1017], ["Zn", 0.1375, 0.2614, 0.2138], ["O", 0.4648, 0.8548, 0.9615], ["O", 0.518, 0.8865, 0.4624], ["O", 0.6765, 0.0064, 0.3637], ["Zn", 0.9471, 0.9443, 0.6075], ["Zn", 0.1362, 0.7362, 0.3274], ["O", 0.3032, 0.0609, 0.8043], ["Zn", 0.3988, 0.6534, 0.2218], ["Zn", 0.4013, 0.7704, 0.4493], ["O", 0.407, 0.9824, 0.229], ["O", 0.4533, 0.0877, 0.9876], ["O", 0.0253, 0.2546, 0.0651], ["O", 0.1187, 0.8596, 0.2096], ["O", 0.7059, 0.8593, 0.8762], ["O", 0.3465, 0.9629, 0.5991], ["Zn", 0.5113, 0.9551, 0.6095], ["Zn", 0.5119, 0.5229, 0.4503], ["O", 0.4832, 0.6581, 0.3578], ["Zn", 0.3355, 0.934, 0.9056], ["O", 0.0759, 0.6256, 0.7504], ["Zn", 0.6312, 0.4417, 0.6683], ["Zn", 0.5287, 0.3954, 0.227], ["O", 0.6523, 0.976, 0.0737], ["Zn", 0.3608, 0.3576, 0.0902], ["Zn", 0.96, 0.6555, 0.0205], ["Zn", 0.1317, 0.35, 0.4914], ["O", 0.7672, 0.9506, 0.6068], ["Zn", 0.4983, 0.9061, 0.1186], ["O", 0.2025, 0.3893, 0.1091], ["O", 0.9334, 0.8699, 0.7519], ["Zn", 0.7899, 0.0757, 0.454], ["Hf", 0.1275, 0.104, 0.0068], ["O", 0.459, 0.2579, 0.1734], ["Zn", 0.1547, 0.3662, 0.9415], ["Zn", 0.7144, 0.5571, 0.0966], ["Zn", 0.1016, 0.4686, 0.7217], ["O", 0.6561, 0.6632, 0.9834], ["O", 0.8128, 0.2991, 0.9867], ["O", 0.21, 0.9586, 0.0046], ["Zn", 0.5036, 0.0191, 0.3616], ["Zn", 0.5715, 0.2026, 0.7024], ["Zn", 0.915, 0.9542, 0.8964], ["O", 0.6228, 0.4215, 0.0873], ["Zn", 0.7515, 0.6194, 0.5563], ["O", 0.6842, 0.4438, 0.8177], ["O", 0.7563, 0.606, 0.245], ["O", 0.5934, 0.572, 0.587], ["O", 0.4749, 0.1662, 0.4274], ["O", 0.5848, 0.042, 0.7284], ["Zn", 0.4744, 0.69, 0.9684], ["O", 0.8385, 0.4831, 0.4938], ["O", 0.336, 0.6954, 0.0799], ["O", 0.4119, 0.2387, 0.7079], ["Hf", 0.7202, 0.8161, 0.042], ["O", 0.8332, 0.2216, 0.7076], ["O", 0.0502, 0.087, 0.8401], ["Zn", 0.9504, 0.7088, 0.7434], ["Zn", 0.7436, 0.5911, 0.8596], ["Zn", 0.6304, 0.7036, 0.3028], ["O", 0.9391, 0.0212, 0.4636], ["O", 0.5954, 0.2306, 0.8727], ["Zn", 0.8712, 0.1454, 0.0275], ["Zn", 0.6039, 0.2649, 0.4386], ["O", 0.5937, 0.7783, 0.1641], ["O", 0.1097, 0.5, 0.5432], ["Zn", 0.8707, 0.2326, 0.29]]}, "structure_after_r2scan": {"lattice_angstrom": [[11.901, -0.102, -0.151], [-0.102, 11.943, 0.265], [-0.151, 0.265, 11.745]], "sites_fractional": [["Zn", 0.3809, 0.1227, 0.1432], ["O", 0.2585, 0.8251, 0.3914], ["Zn", 0.3219, 0.112, 0.6401], ["Zn", 0.7582, 0.8322, 0.7298], ["Zn", 0.8557, 0.7324, 0.3135], ["O", 0.888, 0.8002, 0.0112], ["O", 0.7717, 0.2338, 0.4291], ["O", 0.8196, 0.8581, 0.2071], ["O", 0.3643, 0.4588, 0.48], ["O", 0.2312, 0.225, 0.933], ["Zn", 0.7573, 0.074, 0.7313], ["O", 0.6065, 0.4159, 0.3653], ["Zn", 0.7123, 0.2886, 0.1262], ["Zn", 0.9808, 0.5592, 0.4724], ["Hf", 0.3857, 0.1989, 0.8779], ["O", 0.0101, 0.2546, 0.5623], ["Zn", 0.6836, 0.8736, 0.4682], ["Zn", 0.1555, 0.9796, 0.7656], ["Zn", 0.0032, 0.2208, 0.7428], ["O", 0.0384, 0.3614, 0.814], ["Zn", 0.5012, 0.6575, 0.6905], ["Zn", 0.7378, 0.001, 0.2172], ["O", 0.2141, 0.3263, 0.3441], ["O", 0.2709, 0.4542, 0.7022], ["Zn", 0.1753, 0.6826, 0.8527], ["Zn", 0.3435, 0.8183, 0.6891], ["O", 0.4132, 0.3612, 0.9379], ["Zn", 0.8398, 0.3106, 0.5606], ["Zn", 0.5608, 0.911, 0.8349], ["O", 0.3588, 0.6909, 0.5922], ["Zn", 0.2322, 0.97, 0.2608], ["O", 0.235, 0.8305, 0.8035], ["O", 0.2162, 0.0671, 0.3907], ["O", 0.7405, 0.7321, 0.4377], ["O", 0.8473, 0.5351, 0.9905], ["Zn", 0.5734, 0.3907, 0.9322], ["O", 0.7911, 0.6705, 0.7175], ["Zn", 0.7661, 0.4646, 0.3428], ["O", 0.211, 0.12, 0.1558], ["O", 0.1144, 0.9898, 0.6019], ["O", 0.639, 0.3056, 0.5983], ["Zn", 0.9704, 0.8844, 0.1426], ["O", 0.0241, 0.2004, 0.3242], ["O", 0.8442, 0.3798, 0.2185], ["O", 0.5166, 0.8168, 0.7117], ["O", 0.3913, 0.4925, 0.187], ["O", 0.2211, 0.5302, 0.9241], ["O", 0.4726, 0.5954, 0.8421], ["Zn", 0.3284, 0.2076, 0.3829], ["Zn", 0.2287, 0.9314, 0.5002], ["Zn", 0.3511, 0.4905, 0.8396], ["O", 0.9766, 0.0213, 0.0463], ["O", 0.7961, 0.0775, 0.8946], ["Zn", 0.2659, 0.5647, 0.5685], ["Zn", 0.7648, 0.2951, 0.834], ["Zn", 0.2925, 0.4668, 0.3249], ["O", 0.2234, 0.6084, 0.2637], ["Hf", 0.0782, 0.1256, 0.4712], ["Hf", 0.9302, 0.4, 0.0753], ["Zn", 0.2058, 0.8149, 0.0733], ["O", 0.2341, 0.2197, 0.5499], ["Zn", 0.6353, 0.0939, 0.9602], ["O", 0.9935, 0.691, 0.3836], ["Zn", 0.335, 0.3458, 0.6041], ["O", 0.0306, 0.5281, 0.1219], ["O", 0.7848, 0.154, 0.1742], ["O", 0.1128, 0.6988, 0.0061], ["Hf", 0.1968, 0.5625, 0.0958], ["Zn", 0.1365, 0.2571, 0.21], ["O", 0.4681, 0.8604, 0.9599], ["O", 0.521, 0.8825, 0.4633], ["O", 0.6771, 0.0088, 0.3647], ["Zn", 0.9507, 0.944, 0.6112], ["Zn", 0.1393, 0.7318, 0.3261], ["O", 0.3071, 0.0626, 0.8029], ["Zn", 0.3997, 0.6568, 0.2153], ["Zn", 0.4034, 0.7687, 0.4453], ["O", 0.4085, 0.9804, 0.23], ["O", 0.4532, 0.0993, 0.9991], ["O", 0.0228, 0.2553, 0.0603], ["O", 0.1185, 0.8565, 0.2054], ["O", 0.7099, 0.8641, 0.8777], ["O", 0.3544, 0.9637, 0.6005], ["Zn", 0.5184, 0.9553, 0.6059], ["Zn", 0.5123, 0.5202, 0.449], ["O", 0.4816, 0.6586, 0.356], ["Zn", 0.335, 0.9311, 0.9047], ["O", 0.077, 0.6296, 0.7324], ["Zn", 0.6265, 0.4394, 0.6692], ["Zn", 0.5183, 0.3932, 0.229], ["O", 0.6526, 0.9748, 0.0733], ["Zn", 0.3527, 0.3568, 0.0915], ["Zn", 0.9564, 0.6564, 0.0275], ["Zn", 0.1308, 0.349, 0.4835], ["O", 0.7652, 0.9554, 0.6082], ["Zn", 0.4978, 0.9093, 0.12], ["O", 0.1963, 0.3892, 0.1014], ["O", 0.933, 0.8677, 0.7568], ["Zn", 0.7884, 0.0751, 0.465], ["Hf", 0.1258, 0.1018, 0.0033], ["O", 0.418, 0.2603, 0.2148], ["Zn", 0.1476, 0.3651, 0.9368], ["Zn", 0.7116, 0.5517, 0.1002], ["Zn", 0.1029, 0.472, 0.7137], ["O", 0.6563, 0.6639, 0.9868], ["O", 0.8115, 0.3049, 0.9894], ["O", 0.2086, 0.96, 0.9981], ["Zn", 0.5047, 0.0207, 0.3633], ["Zn", 0.5709, 0.2039, 0.7039], ["Zn", 0.9149, 0.9576, 0.8959], ["O", 0.6185, 0.4116, 0.0947], ["Zn", 0.7514, 0.6166, 0.5601], ["O", 0.6825, 0.4445, 0.8199], ["O", 0.7539, 0.6046, 0.2486], ["O", 0.5918, 0.5733, 0.587], ["O", 0.4764, 0.159, 0.4388], ["O", 0.5881, 0.044, 0.7258], ["Zn", 0.4709, 0.6946, 0.9656], ["O", 0.8369, 0.4823, 0.5], ["O", 0.3317, 0.6998, 0.0712], ["O", 0.4144, 0.2439, 0.7085], ["Hf", 0.7188, 0.8157, 0.045], ["O", 0.8344, 0.225, 0.7091], ["O", 0.0505, 0.0832, 0.8325], ["Zn", 0.9506, 0.7084, 0.742], ["Zn", 0.7381, 0.5914, 0.8638], ["Zn", 0.6309, 0.7008, 0.3037], ["O", 0.9395, 0.0251, 0.4676], ["O", 0.5982, 0.2304, 0.8733], ["Zn", 0.8748, 0.1499, 0.0292], ["Zn", 0.6027, 0.2617, 0.4423], ["O", 0.588, 0.7761, 0.1623], ["O", 0.1141, 0.4964, 0.5359], ["Zn", 0.8715, 0.2274, 0.2984]]}, "run_times": ["r²SCAN and HSE06 on the channel's crystal in our DFT code (8 atoms): 44 s on 16 vCPUs (Intel Xeon).", "melt, quench and vibrations of the glass with PET-MAD, 6 runs (134 atoms): 1,139 to 3,505 s each on 4 vCPUs (AMD EPYC, Intel Xeon).", "r²SCAN relaxation of the glass in our DFT code, 6 runs (134 atoms): 157 to 312 s each on 16 vCPUs (AMD EPYC, Intel Xeon).", "levels of the glass in our DFT code, once with HSE06 and twice with dielectric-dependent PBE0, 6 runs (134 atoms): 590 to 1,061 s each on 16 vCPUs (AMD EPYC, Intel Xeon).", "melt and quench of the insulator on the channel with PET-MAD, 10 runs (268 atoms): 628 to 1,783 s each on 16 vCPUs (AMD EPYC, Intel Xeon).", "r²SCAN relaxation of the stack in our DFT code, 10 runs (268 atoms): 298 to 1,654 s each on 16 vCPUs (AMD EPYC, Intel Xeon)."]}